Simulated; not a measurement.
{"step": "AlHF2* → AlF2* + H*", "face": "Al₃Ti(110)", "about": "Part of a network of reactions for the thermal atomic layer deposition of Al3Ti on itself. The slab was cut from the crystal at rev-vdW-DF2's lattice (a = 3.833, c = 8.610 Å), and is 8.1 Å thick, with its lowest 57% of atoms held and Al outermost. In rev-vdW-DF2 it had the lowest surface energy of 23 endings of 9 low-index faces that aren't polar, each in its smallest cell, at chemical potentials midway between those of the film's equilibria with its two neighbouring solids. In rev-vdW-DF2's tests of this slab with Cl, CO and an adatom, a finer k-mesh than the energies' moved an energy of adsorption by up to 0.03 eV (1.9%), a wider cell (where the site was the same) by 0.007 eV (0.5%), and more held layers by 0.07 eV (4.5%), where the percentages are of those energies' mean size.", "method": "Plane-wave PAW DFT in our DFT code. rev-vdW-DF2 made the structures and vibrations, from starts that learned potentials proposed, and r²SCAN+rVV10, optB88-vdW and RPBE are single points on those structures. optB88-vdW is close kin to rev-vdW-DF2, so their agreement shows little, and RPBE has no dispersion, so it binds large fragments too weakly. A star marks what is adsorbed. Each fragment is alone in its cell on a clean face, where a film that grows is crowded and rough. Energies are electronic, with no zero-point energy unless they say so. The slab is Al66Ti18, with its lowest 48 atoms held, in a cell of 1.40 nm² by 25 Å, with a dipole correction. Its k-mesh is 2×2 shifted for structures and 3×3 shifted for energies, which are extrapolated from a Gaussian smearing of 0.2 eV. Each energy had a search for lower electronic states. rev-vdW-DF2's also tested for a magnet, and the other methods have spin only where it found one. Wavenumbers are with the slab held still, so by the reduced mass the stretch of a bond to one of its atoms is too low, by up to about half where that atom is much the lighter. Reactants and products are each at their lowest found, and apart, from runs that aren't among those timed here. Free molecules and solids were relaxed in rev-vdW-DF2 too, in cells and meshes of their own, and each method has one cutoff for them and the slab. Atoms count as bonded within 1.22 times the sum of their covalent radii plus 0.1 Å, and hollows of different stacking aren't told apart.", "search": "The learned potential PET-MAD began 18 scans and 40 guesses with the bonds half made, and refined the lowest, which it also tried at 24 other places. Another learned potential climbed from 32 copies of the lowest tops. DFT tried 3 of the lowest paths, and a lower one may exist. Moves between sites and conformers are taken to be faster than the step. One calculator jumped between all these structures, which is the likely cause of any warning on its trajectory's energy.", "known_errors": ["Against 15 barriers of small molecules on Ru, Rh, Ir and NiAl, derived from measurements (three are those of functionals that match molecular beams, one of them RPBE), the mean absolute error was 0.41 eV (46% of the mean size) in rev-vdW-DF2, 0.50 (55%) in r²SCAN+rVV10, 0.35 (39%) in optB88-vdW and 0.16 (18%) in RPBE. On average rev-vdW-DF2 put the 7 from the gas 0.56 eV (77%) too low, the 5 splittings on the surface 0.29 eV (31%) too low and the 3 recombinations 0.28 eV (22%) too high. In rev-vdW-DF2, 29 differences between them of over 0.2 eV (0.87 on average) were 58% off, and 86% had the right sign. So rev-vdW-DF2 missed our pass mark (0.2 eV and 25%, with differences under 50% off and 85% right in sign). RPBE met it. Trends between faces are barely tested. No measured case had a halogen, a precursor or a large ligand, or was on Mo or a silicide.", "In all 26 whole reactions that were checked against tabulated enthalpies (of metal halides, carbonyls and RuO₄), all four methods put the way from the gaseous precursor to the film too far uphill, by a mean 1.6 to 1.9 eV a molecule (47% to 57% of the mean size). Their spread doesn't show this error, and how it's shared among the steps is unknown.", "A random 162 steps were searched again on PET-MAD alone, about three times as hard and from another seed. In rev-vdW-DF2 its top was over 0.1 eV lower (about 14% of a typical barrier) in 24, and that much higher in 11. Only 10 of the lower ones were converged saddles that lead to the products, and those were at most 0.5 eV lower.", "As a test of the program alone, VASP made r²SCAN+rVV10 single points on the same structures for 1099 steps of smaller fragments without spin. Its barriers differed from our DFT code's by a mean 0.004 eV (0.6% of their mean size), and by at most 0.03."], "outcome": "The top is a saddle that was converged on DFT's forces, with a negative curvature along its mode. DFT relaxations from its two sides gave the structures before and after it. Those could stop at 0.05 eV/Å, so either may be a shelf and no true minimum.", "top_above_the_reactants_eV": {"rev-vdW-DF2": 0.36, "r²SCAN+rVV10": 0.38, "optB88-vdW": 0.44, "RPBE": 0.35, "range": "0.09 eV, 24% of their mean size (0.08 eV without RPBE)"}, "top_above_the_free_molecule_eV": {"rev-vdW-DF2": -1.5, "r²SCAN+rVV10": -1.75, "optB88-vdW": -1.43, "RPBE": -0.98, "range": "0.77 eV, 54% of their mean size (0.32 eV without RPBE)", "signs": "agree"}, "reaction_energy_eV": {"rev-vdW-DF2": 0.08, "r²SCAN+rVV10": 0.08, "optB88-vdW": 0.14, "RPBE": 0.07, "range": "0.07 eV, of values near zero (0.06 eV without RPBE)", "signs": "agree"}, "rates": {"about": "By transition-state theory, at kT/h over the highest in free energy of the top and the two sides, with no tunnelling, diffusion or count of equivalent paths. Where two fragments meet, a constant is per site, and is to be multiplied by both coverages. The adsorbate's atoms vibrate harmonically on a rigid slab, with imaginary modes and those under 50 cm⁻¹ raised to that, which understates the entropy of what is loosely bound.", "°C": [200, 300, 400], "forward": {"rev-vdW-DF2_zero_point_change_to_the_top_eV": -0.05, "rev-vdW-DF2_prefactor_over_the_top_at_300_°C_per_s": "2.6e+13", "log10_rate_constant_per_s": {"rev-vdW-DF2": [10.1, 10.8, 11.2], "r²SCAN+rVV10": [9.9, 10.5, 11.0], "optB88-vdW": [9.3, 10.1, 10.6], "RPBE": [10.2, 10.8, 11.2], "range": [0.9, 0.7, 0.6], "range_without_RPBE": [0.8, 0.7, 0.6]}}, "backward": {"rev-vdW-DF2_zero_point_change_to_the_top_eV": -0.05, "rev-vdW-DF2_prefactor_over_the_top_at_300_°C_per_s": "1.1e+13", "log10_rate_constant_per_s": {"rev-vdW-DF2": [10.5, 11.0, 11.3], "r²SCAN+rVV10": [10.3, 10.8, 11.2], "optB88-vdW": [10.3, 10.8, 11.2], "RPBE": [10.5, 11.0, 11.3], "range": [0.2, 0.2, 0.1], "range_without_RPBE": [0.2, 0.2, 0.1]}}, "from_the_gas": {"about": "Of an ideal gas that is trapped at every collision, and then either leaves or takes this step, on 15 sites a nm².", "collisions_per_site_and_s_at_10_Pa": [9900.0, 9000.0, 8300.0], "log10_chance_per_collision": {"rev-vdW-DF2": [0.0, 0.0, 0.0], "r²SCAN+rVV10": [0.0, 0.0, 0.0], "optB88-vdW": [0.0, 0.0, 0.0], "RPBE": [0.0, 0.0, 0.0], "range": [0.0, 0.0, 0.0], "range_without_RPBE": [0.0, 0.0, 0.0]}}}, "in_rev-vdW-DF2": {"apart": {"AlHF2*": "Al to 4 Al and 1 Ti; F to 1 Al (×2)", "AlF2*": "Al to 4 Al and 1 Ti; F to 1 Al", "H*": "H to 2 Al and 1 Ti"}, "along_the_path": {"before": {"eV_against_the_top_on_the_structures_mesh": -0.05, "parting_Al1–H4_Å": 1.81, "bonded": "Al to 2 Al and 1 Ti; F to 1 Al; H to 1 Al and 1 Ti"}, "top": {"eV_against_the_top_on_the_structures_mesh": 0.0, "parting_Al1–H4_Å": 1.92, "bonded": "Al to 2 Al and 1 Ti; F to 1 Al; H to 1 Ti"}, "after": {"eV_against_the_top_on_the_structures_mesh": -0.06, "parting_Al1–H4_Å": 2.3, "bonded": "Al to 3 Al and 1 Ti; F to 1 Al; H to 2 Al and 1 Ti"}}, "at_the_top": {"bonds_to_the_slab_Å": {"Al1–Ti(s)": [2.61], "Al1–Al(s)": [2.77, 2.8], "F2–Al(s)": [1.93], "H4–Ti(s)": [1.85]}, "own_bonds_Å": {"Al1–F2": 1.82, "Al1–F3": 1.67, "Al1–H4": 1.92}, "bader_charge_e": -1.07, "bader_charges_e": {"Al1": 1.58, "F2": -0.97, "F3": -0.88, "H4": -0.8}, "work_function_eV": {"clean": 4.3, "with_it": 4.66}, "d_band_centre_of_the_bonded_atoms_when_clean_eV": 1.23, "largest_move_of_a_slab_atom_Å": 0.17, "wavenumbers_cm-1": "283i 52 101 108 167 205 221 328 497 572 784 1328", "structure_Å": "Al1 0.00 0.00 1.39; F2 -0.81 -1.55 1.88; F3 0.50 0.64 2.85; H4 1.62 0.02 0.36; Ti(s) 0.56 0.01 -1.16; Al(s) -0.90 -2.28 0.10; Al(s) -0.88 2.27 -0.01"}}, "notes": ["No barrier was sought between the gas and its adsorbed state."], "run_times": ["a search for a fragment's poses with the learned potential PET-MAD (88 atoms): 351 s on 16 vCPUs (AMD EPYC).", "a search for a step's saddles with the learned potential PET-MAD (88 atoms): 426 s on 16 vCPUs (AMD EPYC).", "rev-vdW-DF2 search for a saddle and its ends in our DFT code, with the learned potential PET-MAD choosing the steps, 2 runs (88 atoms): 213 to 382 s each on 16 vCPUs (AMD EPYC).", "rev-vdW-DF2 relaxation of a slab in our DFT code (84 atoms): 22 s on 16 vCPUs (AMD EPYC).", "rev-vdW-DF2 single point on a slab in our DFT code, with a search for lower electronic states, 3 runs (84 to 88 atoms): 16 to 228 s each on 16 vCPUs (AMD EPYC).", "r²SCAN+rVV10 single point on a slab in our DFT code, with a search for lower electronic states, 2 runs (84 to 88 atoms): 87 to 103 s each on 16 vCPUs (AMD EPYC).", "optB88-vdW single point on a slab in our DFT code, with a search for lower electronic states, 2 runs (84 to 88 atoms): 23 to 74 s each on 16 vCPUs (AMD EPYC).", "RPBE single point on a slab in our DFT code, with a search for lower electronic states, 2 runs (84 to 88 atoms): 21 to 66 s each on 16 vCPUs (AMD EPYC, Intel Xeon).", "searches for saddles and their ends with a learned potential, and not DFT (88 atoms): 25 s on one shared H100.", "rev-vdW-DF2 force constants of an adsorbate by finite differences in our DFT code (88 atoms): 329 s on 16 vCPUs (Intel Xeon)."]}